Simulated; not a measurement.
{"formula": "Cs2TiPo3", "space_group": "Cmcm", "property": "orbital make-up of the electronic states", "method": {"name": "r²SCAN+rVV10, with Löwdin's projections of the states", "program": "our DFT code", "known_error": "In our tests on 61 crystals, our DFT code and VASP agreed within 0.05 eV on a centre and 1 point on a share nine times in ten, but another choice of orbitals often changes a share by 10 to 60% of itself, and typically moves a centre by 0.1 eV, or by 0.3 for an early metal's d and 0.7 for a metal's p."}, "notes": ["Our DFT code projects the states on free atoms' orbitals, made orthogonal by Löwdin's method, and our own script averages over energy, so counts and shares are approximate.", "A shell's centre is the mean energy of the middle 80% of its filled states, over all its element's atoms, and its marks are the means around their 10% and 90% points. Its count includes its share of the bonds, so a formally empty shell has one too.", "Energies are from the valence-band top, and states are counted down to −17 eV. A shell may have gaps between its marks, so its centre is a mean and needn't be a level. Weight in a distant band can pull a mark far out, and the centre too.", "The shares of the highest filled and the lowest empty state are means over any states that are degenerate with them. Those within 0.3 eV can differ, since a flatter band nearby can outweigh that state.", "The rest of the states lies in shells that aren't named, such as most elements' outer s, or in no orbital, as between the atoms. Most metals' empty p shells aren't projected on, so their neighbours' counts and shares take in part of that weight.", "The empty d shell of Cs isn't projected on, so the other atoms' shares take in part of that weight.", "These states are calculated without spin–orbit coupling, which would split Cs 5p and Po 6p, and could mix or swap the make-up of the band edges.", "The remaining notes are on the crystal's structure and ground state.", "Nearly all the compounds of Po from which the hull is built are copies of like elements' compounds, so a missing competing phase is likelier than usual.", "The ground state's two gaps alone don't show whether spin–orbit coupling has inverted the bands.", "Without spin–orbit coupling, the gap in r²SCAN+rVV10 of a compound of Pb, Bi or Po can be far wider than the real one, as it is in PbTe and Bi₂Te₃.", "With spin–orbit coupling a gap in r²SCAN+rVV10 is usually too narrow, unless the bands are inverted, so it needn't be nearer the real one than the gap without."], "values": {"filled_shells": {"Cs 5p": {"electrons_per_atom": 6.0, "centre_eV": -9.26, "lower_mark_eV": -9.6, "upper_mark_eV": -9.1}, "Ti 3d": {"electrons_per_atom": 2.7, "centre_eV": -1.9, "lower_mark_eV": -4.0, "upper_mark_eV": -0.8}, "Po 6p": {"electrons_per_atom": 4.8, "centre_eV": -1.96, "lower_mark_eV": -3.4, "upper_mark_eV": -0.7}}, "shares_within_0.3_eV_of_the_valence_band_top_percent": {"Po 6p": 73, "Ti 3d": 24, "the rest": 3}, "shares_within_0.3_eV_of_the_conduction_band_bottom_percent": {"Ti 3d": 86, "Po 6p": 8, "the rest": 7}, "shares_of_the_highest_filled_state_percent": {"Po 6p": 71, "Ti 3d": 27, "the rest": 2}, "shares_of_the_lowest_empty_state_percent": {"Ti 3d": 88, "Po 6p": 3, "the rest": 9}}, "structure": {"cell": {"a": 13.617, "b": 10.356, "c": 7.533}, "sites": [["Cs", "8g", 0.1486, 0.171, 0.25], ["Ti", "4c", 0, 0.582, 0.25], ["Po", "4c", 0, 0.8394, 0.25], ["Po", "8e", 0.3582, 0, 0]], "relaxed_in": "r²SCAN+rVV10", "starting_structure": "a guess, made by putting other elements into another crystal's structure, with its cell estimated from like compounds, by learned potentials and a fit to DFT's volumes"}, "ground_state": {"method": "r²SCAN+rVV10", "program": "our DFT code", "energy_above_hull_meV_per_atom": 0, "magnetic_order": "none"}, "notes_on_the_results": {"notes": ["The highest energy at which Cs 5p holds most of the states is −9.04 eV, and the next band begins 4.75 eV above that."]}, "run_times": {"this_property": ["Our DFT code, r²SCAN+rVV10 single point with density of states (12 atoms, 4×4×4 k-mesh, 392-point k-mesh for the density of states): 72 s on 16 vCPUs (Intel Xeon)."]}}